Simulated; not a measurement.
{"formula": "YCu3(OH)6Cl3", "space_group": "P-3m1", "property": "phonon spectrum", "method": {"name": "harmonic phonons by finite displacements in r²SCAN", "program": "The DFT code for the forces and phonopy 4.13 for the interpolation, with our own scripts for the force constants and sums", "known_error": "In our tests of r²SCAN on magnetic insulators, mostly with a U, the highest optical frequency at Γ, without any longitudinal shift, was typically 1% from the measured one and at worst 35% (17 crystals), and the entropy, which lacks the spins' part, up to 22% too low (4)."}, "notes": ["The force constants are from frozen waves at 6 distinct wavevectors, on a superlattice that is at least 11 Å across.", "Its magnetic state has less symmetry than its space group, as has any distortion that comes with it, which can split modes, and where it makes two kinds of one named point, the softer is listed.", "The LO–TO splitting is from Born charges and ε∞ found by perturbation theory with PBEsol+U, on the crystal as relaxed in PBEsol+U, with a U of 7 eV on Cu, so the longitudinal modes and the highest frequency are less sure than the rest.", "The optical frequencies at Γ are without the shift of the longitudinal modes.", "The sums over the modes are given whether or not the crystal survives to each temperature, and leave out anharmonicity, thermal expansion and the spins' part.", "An instability between the calculated wavevectors could be missed, as could a weak one to a uniform strain.", "The Debye temperature is that of a Debye spectrum with the same mean frequency, and can lie far from the usual one, which rests on the sound waves.", "The dispersion's lines are in the reciprocal axes of the conventional cell, and run from Γ up to the wave that doubles the primitive cell. A point with * is interpolated, which is least sure for the lowest branches, and can make a real mode imaginary. At ζ = 0 the longitudinal modes have their shift for that direction. The moments make some equivalent directions unlike. Each line is only one of those, and its indices don't say which.", "The remaining notes are on the crystal's structure and ground state.", "r²SCAN can choose the wrong magnetic order, or give one to a crystal that really has none."], "caution": "The crystal's structure or ground state is in some doubt; see the notes after the results.", "values": {"has_imaginary_modes": false, "highest_frequency_cm-1": 3603, "optical_frequencies_at_gamma_cm-1": [66, 68, 85, 90, 90, 102, 102, 115, 116, 140, 143, 152, 152, 172, 198, 231, 232, 233, 310, 332, 333, 336, 336, 381, 381, 382, 383, 420, 423, 452, 467, 471, 472, 477, 477, 494, 678, 678, 697, 699, 815, 863, 911, 928, 968, 969, 977, 979, 3523, 3523, 3536, 3537, 3553, 3560], "highest_longitudinal_frequency_at_gamma_cm-1": 3603, "frequencies_at_zone_boundary_cm-1": {"M": [39, 66, 71, 73, 76, 89, 98, 103, 110, 111, 117, 130, 133, 135, 160, 170, 174, 184, 186, 215, 216, 307, 328, 343, 347, 349, 375, 396, 406, 411, 419, 426, 433, 437, 448, 475, 484, 502, 508, 677, 681, 696, 776, 822, 829, 917, 925, 968, 974, 981, 989, 3522, 3525, 3537, 3538, 3555, 3556], "A": [41, 42, 81, 81, 86, 87, 94, 94, 104, 116, 118, 118, 138, 138, 163, 168, 172, 215, 230, 230, 235, 312, 333, 333, 337, 337, 381, 381, 383, 392, 421, 424, 462, 472, 473, 475, 478, 478, 493, 673, 675, 695, 696, 822, 878, 915, 924, 957, 960, 985, 989, 3522, 3523, 3536, 3537, 3563, 3598], "L": [71, 83, 85, 85, 86, 87, 94, 101, 101, 102, 120, 120, 142, 142, 153, 164, 173, 190, 195, 213, 242, 308, 327, 345, 348, 349, 374, 398, 404, 408, 421, 433, 435, 437, 450, 472, 484, 501, 504, 675, 681, 694, 757, 830, 835, 919, 924, 954, 976, 987, 994, 3522, 3524, 3536, 3538, 3563, 3570]}, "dispersion_cm-1": {"(ζ, 0, 0)": {"ζ = 0": [0, 0, 0, 66, 84, 85, 90, 101, 102, 103, 115, 124, 140, 143, 152, 160, 172, 198, 231, 233, 239, 310, 332, 333, 336, 336, 381, 382, 382, 392, 420, 424, 452, 467, 471, 474, 477, 494, 498, 678, 684, 697, 750, 815, 863, 911, 928, 968, 969, 977, 983, 3523, 3525, 3536, 3538, 3553, 3561], "ζ = 1/4*": [29, 44, 67, 76, 79, 82, 90, 102, 104, 108, 113, 124, 138, 143, 145, 163, 177, 191, 213, 225, 228, 319, 320, 337, 342, 342, 379, 386, 395, 405, 418, 422, 444, 453, 460, 475, 483, 498, 504, 678, 682, 697, 761, 818, 849, 914, 927, 968, 973, 978, 986, 3523, 3525, 3536, 3538, 3554, 3559], "ζ = 1/2": [39, 66, 71, 73, 76, 89, 98, 103, 110, 111, 117, 130, 133, 135, 160, 170, 174, 184, 186, 215, 216, 307, 328, 343, 347, 349, 375, 396, 406, 411, 419, 426, 433, 437, 448, 475, 484, 502, 508, 677, 681, 696, 776, 822, 829, 917, 925, 968, 974, 981, 989, 3522, 3525, 3537, 3538, 3555, 3556]}, "(ζ, ζ, 0)": {"ζ = 0": [0, 0, 0, 67, 84, 85, 90, 101, 102, 102, 116, 124, 140, 143, 152, 160, 172, 198, 231, 233, 238, 310, 332, 333, 336, 336, 381, 382, 383, 392, 420, 423, 452, 467, 472, 475, 477, 494, 497, 678, 686, 698, 749, 815, 863, 911, 928, 968, 970, 978, 982, 3523, 3524, 3537, 3538, 3553, 3560], "ζ = 1/3*": [40, 64, 66, 67, 94, 94, 98, 109, 109, 112, 114, 133, 134, 142, 142, 176, 176, 181, 188, 209, 209, 303, 334, 335, 360, 361, 362, 405, 410, 413, 422, 422, 437, 440, 443, 445, 500, 504, 505, 673, 687, 693, 783, 822, 823, 921, 922, 968, 974, 985, 985, 3522, 3525, 3537, 3538, 3555, 3556], "ζ = 1/2": [39, 66, 71, 73, 76, 89, 98, 103, 110, 111, 117, 130, 133, 135, 160, 170, 174, 184, 186, 215, 216, 307, 328, 343, 347, 349, 375, 396, 406, 411, 419, 426, 433, 437, 448, 475, 484, 502, 508, 677, 681, 696, 776, 822, 829, 917, 925, 968, 974, 981, 989, 3522, 3525, 3537, 3538, 3555, 3556]}, "(0, 0, ζ)": {"ζ = 0": [0, 0, 0, 66, 68, 89, 90, 101, 102, 103, 115, 116, 143, 152, 152, 168, 172, 226, 232, 233, 256, 310, 332, 333, 336, 336, 381, 381, 383, 383, 420, 423, 461, 467, 471, 472, 477, 477, 494, 678, 678, 697, 699, 818, 863, 911, 928, 968, 969, 977, 979, 3523, 3524, 3537, 3538, 3560, 3603], "ζ = 1/4*": [28, 33, 70, 71, 74, 90, 91, 97, 97, 105, 116, 116, 146, 146, 152, 170, 172, 221, 231, 232, 247, 311, 332, 334, 336, 336, 375, 381, 382, 394, 420, 424, 461, 471, 472, 472, 477, 478, 494, 675, 676, 696, 697, 820, 871, 913, 926, 961, 964, 982, 985, 3522, 3523, 3536, 3537, 3562, 3601], "ζ = 1/2": [41, 42, 81, 81, 86, 87, 94, 94, 104, 116, 118, 118, 138, 138, 163, 168, 172, 215, 230, 230, 235, 312, 333, 333, 337, 337, 381, 381, 383, 392, 421, 424, 462, 472, 473, 475, 478, 478, 493, 673, 675, 695, 696, 822, 878, 915, 924, 957, 960, 985, 989, 3522, 3523, 3536, 3537, 3563, 3598]}}, "density_of_states": {"bin_width_cm-1": 200, "percent_of_modes": [32, 17, 19, 7, 14, 0, 0, 0, 0, 0, 0, 0, 0, 0, 0, 0, 0, 11, 0]}, "mean_frequency_cm-1": 729, "mean_frequency_by_element_cm-1": {"Y": 155, "Cu": 194, "O": 460, "H": 1662, "Cl": 129}, "debye_temperature_of_the_mean_frequency_K": 1399, "widest_gap_cm-1": 2527, "branch_groups": [{"branches": 21, "range_cm-1": [0, 256], "kinetic_energy_percent": {"Cl": 42, "Cu": 35, "Y": 13}}, {"branches": 18, "range_cm-1": [303, 508], "kinetic_energy_percent": {"O": 81}}, {"branches": 4, "range_cm-1": [672, 783], "kinetic_energy_percent": {"H": 89, "O": 10}}, {"branches": 2, "range_cm-1": [815, 878], "kinetic_energy_percent": {"H": 90}}, {"branches": 2, "range_cm-1": [911, 928], "kinetic_energy_percent": {"H": 94}}, {"branches": 4, "range_cm-1": [953, 995], "kinetic_energy_percent": {"H": 94}}, {"branches": 2, "range_cm-1": [3522, 3526], "kinetic_energy_percent": {"H": 94}}, {"branches": 2, "range_cm-1": [3536, 3539], "kinetic_energy_percent": {"H": 94}}, {"branches": 2, "range_cm-1": [3553, 3603], "kinetic_energy_percent": {"H": 94}}], "zero_point_energy_meV_per_atom": 135.6, "vibrational_free_energy_meV_per_atom": {"50 K": 135, "100 K": 133, "200 K": 124, "298 K": 107, "600 K": 27, "1000 K": -128}, "vibrational_entropy_J_per_K_mol_atoms": {"50 K": 1.9, "100 K": 5.8, "200 K": 12.9, "298 K": 18.8, "600 K": 31.6, "1000 K": 42.4}, "isochoric_heat_capacity_J_per_K_mol_atoms": {"50 K": 3.8, "100 K": 7.7, "200 K": 13.0, "298 K": 16.1, "600 K": 20.2, "1000 K": 21.9}, "isochoric_specific_heat_at_298_K_J_per_g_K": 0.629, "mean_on_site_force_constant_N_per_m": {"Y": 174, "Cu": 212, "O": 398, "H": 261, "Cl": 43}, "rms_displacement_along_one_axis_at_298_K_Å": {"Y": 0.097, "Cu": 0.102, "O": 0.095, "H": 0.163, "Cl": 0.14}, "rms_displacement_along_one_axis_at_0_K_Å": {"Y": 0.041, "Cu": 0.046, "O": 0.058, "H": 0.134, "Cl": 0.066}, "rms_displacement_by_axis_at_298_K_Å": {"Y": {"c": 0.126, "perpendicular to c": 0.079}, "Cu": {"c": 0.124, "perpendicular to c": 0.088}, "O": {"c": 0.104, "perpendicular to c": 0.091}, "H": {"c": 0.123, "perpendicular to c": 0.18}, "Cl": {"c": 0.105, "perpendicular to c": 0.155}}}, "structure": {"cell": {"a": 6.765, "c": 5.587}, "sites": [["Y", "1a", 0, 0, 0], ["Cu", "3e", 0.5, 0, 0], ["O", "6i", 0.1915, 0.8085, 0.1321], ["H", "6i", 0.2071, 0.7929, 0.3037], ["Cl", "1b", 0, 0, 0.5], ["Cl", "2d", "1/3", "2/3", 0.6286]], "relaxed_in": "r²SCAN", "starting_structure": "a calculated one from the Open Quantum Materials Database"}, "ground_state": {"method": "r²SCAN", "program": "dft", "energy_above_hull_meV_per_atom": 0, "magnetic_order": "antiferromagnetic"}, "notes_on_the_results": {"notes": ["The zone's boundary is listed only where a wave doubles the cell. The softest mode there has 58% of its kinetic energy on Y, 17% on Cu and 13% on O, and moves the atoms mostly along c. Y moves furthest.", "The forces are those of its calculated antiferromagnetic order at 0 K.", "The remaining notes are on the crystal's structure and ground state.", "A non-collinear magnetic order, of which none was calculated, is likely to be lower.", "In its magnetic order, a distortion shifts atoms by up to 0.03 Å, which is averaged out in the structure that is given.", "Without a U, the gap in r²SCAN of a compound with moments on an open d shell can be several times too narrow."]}, "run_times": {"this_property": ["r²SCAN single point, 263 runs (spin-polarised): from 27 s (38 atoms, 64 k-points) to 2.2 min (76 atoms, 32 k-points) on 16 vCPUs (AMD EPYC), summing to 5.3 h.", "PBEsol+U single point, 2 runs (38 atoms, 24 k-points, spin-polarised): 30 to 37 s each on 4 vCPUs (AMD EPYC).", "PBEsol+U single point (38 atoms, 96 k-points, spin-polarised): 39 s on 16 vCPUs (AMD EPYC).", "PBEsol+U search for the lowest filling of the orbitals (38 atoms, 12 k-points, spin-polarised, light settings): 62 s on 4 vCPUs (AMD EPYC).", "PBEsol+U relaxation (38 atoms, 24 k-points, spin-polarised, 8 steps): 31 s on 16 vCPUs (AMD EPYC).", "PBEsol+U single point with band energies, 3 runs (38 atoms, 96 k-points, spin-polarised): from 43 s (bands at 10 k-points) to 71 s (bands at 64 k-points) on 16 vCPUs (AMD EPYC), summing to 2.7 min.", "PBEsol+U DFPT permittivity and Born charges with their ground state (38 atoms, 45 k-points, further k-points of its own for the field's response, spin-polarised): 3.2 min on 16 vCPUs (AMD EPYC).", "phonopy, phonon spectrum and thermal properties from given force constants (19 atoms): 6 s on 4 vCPUs (AMD EPYC).", "phonopy, phonon density of states from given force constants (19 atoms): 4 s on 4 vCPUs (AMD EPYC).", "phonopy, phonon dispersion from given force constants (19 atoms): 3 s on 4 vCPUs (AMD EPYC).", "Together these used 87 vCPU-hours."]}}